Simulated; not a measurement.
{"formula": "In3AlN4", "space_group": "Cm", "property": "point defect", "of": {"defect": "interstitial N"}, "method": {"name": "r²SCAN supercell at one k-point, searched from several starting structures in PBEsol, relaxed in VASP, given its energies by single points in our DFT code, corrected for its size, and set against HSE06's band edges", "program": "VASP 6.6.1 for the supercells' structures, with our DFT code for their energies, our DFT code for the band edges and the permittivity, and pydefect 0.10.1 for the correction", "known_error": "This sort of defect wasn't checked systematically, but donors' levels deeper than 0.1 eV were 0.4 eV from measured ones on average, and anion vacancies' 0.6 eV; formation energies were 0.5 eV off for Schottky and Frenkel pairs, nearly all in halides, and a like calculation of neutral oxygen vacancies was 0.8 eV off. All those tests but the oxygen vacancies' had VASP's energies for the supercells, and not our DFT code's. The cells weren't relaxed again in our DFT code, which would usually change the energies only slightly."}, "notes": ["Charges from +3 to −3 were calculated, in a supercell of 72 atoms whose images lie 10.3 Å apart. There, at one mean-value k-point, away from Γ, VASP relaxed 25 defect structures with PBEsol, and then, with r²SCAN, the best at each charge that the defect held. A relaxation stops, often at its first step in the second functional, once it is predicted to gain under 4 meV more in the first or 8 meV in the second, and that gain is counted. One that runs out of steps may have up to 50 meV left. The size correction (after Kumagai and Oba) uses a static permittivity of 11.2 to 12.2 by axis."], "caution": "Some of these results are doubtful; see the notes after them.", "values": {"host_band_gap_eV": 1.41, "stable_charges": null, "transition_levels": [{"charges": "+2/0", "above_valence_band_eV": null, "below_conduction_band_eV": null}], "formation_energy_with_fermi_level_at_valence_band_top_eV": {"+3": 1.05, "+2": 0.68, "0": 2.97}, "formation_energy_with_fermi_level_in_mid_gap_eV": null, "growth_for_these_energies": {"chemical_potentials_from_elements_at_0_K_eV": {"N": -0.2}, "in_equilibrium_with": ["the phases into which the crystal would decompose, in its place", "elemental In", "solid AlN from the Materials Project"]}, "unpaired_electrons": {"+2": 1, "0": 1}}, "structure": {"cell": {"a": 12.596, "b": 3.421, "c": 5.952, "beta": 117.86}, "sites": [["In", "2a", 0, 0, 0], ["In", "2a", 0.2424, 0, 0.9055], ["In", "2a", 0.4867, 0, 0.4897], ["Al", "2a", 0.7442, 0, 0.4169], ["N", "2a", 0.1964, 0, 0.2227], ["N", "2a", 0.4326, 0, 0.0973], ["N", "2a", 0.6818, 0, 0.6555], ["N", "2a", 0.9157, 0, 0.5901]], "relaxed_in": "r²SCAN", "starting_structure": "an ordered model of a disordered alloy, made by putting other elements into a structure from the Materials Project or the Crystallography Open Database and relaxing it with the learned potential PET-OMat"}, "ground_state": {"method": "r²SCAN", "program": "our DFT code", "energy_above_hull_meV_per_atom": 69, "magnetic_order": "none"}, "notes_on_the_results": {"notes": ["Aligned by the mean electrostatic potential, HSE06's valence-band top lies 0.52 eV below r²SCAN's, and its conduction-band bottom 0.14 eV above r²SCAN's, whose gap is 0.75 eV with the supercell's settings. Unless it is said below, a deep level stays put while those edges move, so its depth changes by that edge's shift.", "The formation energies and levels are from single points in our DFT code with r²SCAN, at the same k-point, on the structures that VASP relaxed: the perfect cell's and the defect's at charges of +3, +2, +1, 0, −1, −2 and −3. The elements' energies are our DFT code's too, as the chemical potentials are. The structures, the spins, the orbitals that decide which states count and the relaxation that follows a capture are VASP's. So are r²SCAN's own gap and band edges above.", "At a charge of 0, with one unpaired electron and 58% of the atoms' spin on one N, it has 1 N at 1.41 Å, and one N atom has moved 0.8 Å away from it. At a charge of +2, with one unpaired electron and 84% of the atoms' spin on two N, it has 1 N at 1.21 Å.", "At a charge of +3 it or the atoms near it can rearrange, but the best such structure that was found misses being stable by 0.37 eV where it comes nearest: it has 1 N at 1.14 Å.", "By these energies the crystal can't form from N₂ at 1000 K and 1 bar (−1.03 eV for N), so, of the growths that its competing phases allow, the one that needs the least of that gas is taken, whether or not it is the best. These energies put the crystal 69 meV per atom above its competing phases of other formulas, so it is taken as level with them, which narrows the chemical potentials' range or fixes them. From its element at 0 K, whatever else that would form, it costs 0.20 eV less.", "The following capture's numbers are only for information, and aren't settled, since the energy of one of its two charges isn't. At a charge of 0 the defect can capture a hole from the valence-band top, which frees 1.10 eV. The atoms then move, by 2.0 amu^½ Å in mass-weighted distance, and give 0.67 eV to phonons, so the emission peaks at 0.43 eV. Of that relaxation, 0.11 eV is the correction for the cell's size, mostly for the ions' polarisation beyond it. The motion and its forces are only those within the cell. By the forces that set off that motion, the phonons' mean energy is 85 meV, and so the Huang–Rhys factor is 7.9. That makes the band 0.56 eV wide at half its height in the cold, and 0.58 eV at 300 K. The two states' parabolas cross 0.07 eV up, which is the classical barrier to capture without light. Any error in HSE06's gap passes into these energies. This capture is at the level (+1/0), 1.10 eV above the valence-band top and 0.31 eV below the conduction-band bottom. That isn't among the levels above, since the state at a charge of +1 misses being stable by 0.04 eV where it comes nearest. In that state, it has 1 N at 1.31 Å.", "Not every starting structure settled in the search for a distortion that traps an electron at a charge of +1, so a lower state at a charge of 0 may have been missed.", "These further numbers aren't settled. At a charge of 0 the search for a trapped electron found one that is bound by 0.47 eV, but its level reached the gap's other edge, where this method can't follow it. The distortion that traps the electron costs 0.33 eV, so that its light would peak at 0.61 eV.", "A separate search, for the crystal's doping limits, found this defect lower, with a formation energy at the valence-band top of 1.22 eV at a charge of +1 (for a charged state, that is VASP's energy plus the two codes' difference in this study). So which charges are stable isn't settled, nor is any level or energy that this undercuts.", "These numbers aren't settled, and are only for information. The charges that came out stable are +2 and 0. With the Fermi level at the valence-band top, the formation energy came out at 1.87 eV at a charge of +1. Counted from the valence-band top, the runs put the level (+2/0) at 1.14 eV. In mid-gap the formation energy came out at 2.09 eV.", "With the Fermi level at the valence-band top, the formation energy is 6.12 eV at a charge of −1, 8.68 eV at −2 and 11.31 eV at −3. By these runs those charges are never stable, and in a larger cell the defect may not keep them.", "No growth is in equilibrium with so unstable a crystal. Its own atoms' chemical potentials are on average 0.07 eV higher than those that are used, and one element's may be several times that, which would shift the formation energies, but not the levels.", "The size correction reaches 1.6 eV, so the energy at a charge of +3 is less sure. Each charge's spin was chosen in PBEsol, at a k-point that splits degenerate levels, so a higher one may be the true one. Only its likeliest places were calculated, so a lower one may have been missed. Only the nearest neighbours are listed, so longer bonds may be left out.", "The remaining notes are on the crystal's structure and ground state.", "At its size, the gap in r²SCAN is typically 20 to 40% too narrow, by our tests, and can be under half the real one."]}, "run_times": {"this_property": ["Our DFT code, r²SCAN single point, 9 runs: from 5 s (8 atoms, 80 k-points) to 2.1 min (73 atoms, 1 k-point, spin-polarised) on 4 vCPUs, summing to 9.5 min.", "Our DFT code, HSE06 single point (8 atoms, 135 k-points): 39 s on 16 vCPUs (AMD EPYC).", "Our DFT code, r²SCAN single point with band energies (8 atoms, 225 k-points, bands at 4 k-points): 9 s on 4 vCPUs (AMD EPYC).", "Our DFT code, r²SCAN DFPT Γ-point phonons, permittivity and Born charges with their ground state (8 atoms, 384 k-points, 384-point k-mesh for the density and further k-points of its own for the field's response): 61 s on 16 vCPUs (AMD EPYC).", "pydefect, finite-size charge corrections, 38 runs: 2 to 3 s each on 4 vCPUs, summing to 83 s.", "Its runs, timed or not, include those on the perfect crystal, and any on an element, but not those behind its hull of competing phases."]}}